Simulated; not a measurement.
{"material": "amorphous Sn₇₂Mg₂₈ oxide", "family": "amorphous oxide semiconductors", "design": {"base": "Sn", "second": "Mg", "second_percent": 28, "third": null, "third_percent": 0, "fourth": null, "fourth_percent": 0}, "nominal_atomic_percent": {"Mg": 10.29, "O": 63.24, "Sn": 26.47}, "method": "One cell of this glass, which learned potentials quenched from the melt and DFT then relaxed. One cell's values scatter about the glass's. Springs kept the hot anions from pairing. So fast a quench leaves more disorder than a real glass has, and the composition may really crystallise or unmix. VASP then calculated the cells in r²SCAN+rVV10 at one k-point, without spin. A cell counts as relaxed if no force is over 0.15 eV/Å. A learned potential proposes how the ions follow a strain or a field, and directions in which it slides are pinned. That can leave one cell's modulus a fifth too high. The moduli are Voigt's averages, an upper bound. Neighbours are counted within 1.32 times the cation's usual distance to its three nearest anions, and their means are over the cations. The mean bond length averages each kind of bond's median. The formation energy is from the elements' crystals and molecules, whose runs had their own cutoff and k-meshes, with no correction. The electrons' responses are plain r²SCAN's. ε∞ is from our DFT code, by perturbation theory on a 3×3×3 mesh, with the cells as VASP had relaxed them. The ions' part of κ is VASP's, with Born charges from a finite field at one k-point. The spectrum is VASP's, of independent electrons on a 3×3×3 mesh, with the empty bands raised by HSE06's shift. Tauc's line is fitted where α is 30,000 to 200,000 per cm, and no gap is given where it ends well below the cells' lowest transitions. The index is at 633 nm, from our DFT code's ε∞, with that spectrum's dispersion.", "check_against_measurements": {"summary": "Against measurements on dense films and bulk glasses of oxides and oxynitrides, this method's mean error, and its root-mean-square error in a change, were: density 1% low and 5% (45 cases); Young's modulus 18% low and 21% (29 cases); index 1% high and 3% (34 cases); dielectric constant κ 3% low and 37% (76 cases); Tauc gap 13% low and 23% (31 cases, and 1 with no value). Over amorphous materials of all sorts, they were 1% high and 2% for 50 bond lengths, and 1% high and 13% for 53 coordination numbers. No formation energy or thermal conductivity was compared. Those cases had ε∞ from VASP's finite field at one k-point, so the index and κ with our DFT code's ε∞ haven't been compared with measurements.", "properties": {"density": {"bar": "met", "least_change_taken_as_resolved": "12%"}, "Young's modulus": {"bar": "missed, with an error in a change of 21% (23% among films), against a bar of 11% and 64% for predicting no change", "least_change_taken_as_resolved": "26%"}, "refractive index": {"bar": "missed, with an error in a change of 4.1% among films, against a bar of 3.5% and 19% for predicting no change", "least_change_taken_as_resolved": "7%"}, "dielectric constant κ": {"bar": "missed, with an error in a change of 37% (45% among films), against a bar of 15% and 90% for predicting no change", "least_change_taken_as_resolved": "57%"}, "mean bond length": {"bar": "missed, with an error in a change of 2.7% among films, against a bar of 2% and 22% for predicting no change", "least_change_taken_as_resolved": "4%"}, "mean coordination number": {"bar": "missed, with an error in a change of 13% (15% among films), against a bar of 10% and 69% for predicting no change", "least_change_taken_as_resolved": "17%"}}}, "atoms_in_the_cell": {"Mg": 10, "O": 62, "Sn": 26}, "density_g_per_cm3": 5.79, "mean_coordination": 5.667, "mean_bond_length_angstrom": 2.067, "formation_energy_ev_per_atom": -1.997, "static_dielectric_constant": 15.176, "refractive_index": 2.022, "electronic_dielectric_constant": 3.92, "hse06_gap_between_levels_at_gamma_ev": 2.614, "failures": ["It gave no elastic constants. They came out unstable, which this method's noise can cause."], "structure_from_the_learned_potential": {"cubic_cell_side_angstrom": 10.757, "positions_angstrom": {"Mg": [[4.226, 5.677, 7.883], [1.968, 6.139, 5.023], [10.2, 8.059, 2.807], [8.155, 3.841, 3.021], [7.775, 0.849, 6.347], [5.164, 9.94, 0.74], [3.995, 0.283, 6.318], [3.828, 2.332, 0.799], [9.403, 8.629, 8.176], [7.983, 5.855, 4.903]], "O": [[3.224, 1.561, 2.582], [7.03, 3.6, 1.515], [3.989, 0.613, 10.685], [9.95, 1.193, 5.625], [6.695, 5.322, 3.499], [2.163, 6.737, 0.451], [2.506, 9.692, 6.217], [0.731, 6.663, 6.402], [0.978, 7.155, 8.915], [6.114, 8.057, 4.426], [2.53, 1.669, 5.756], [9.904, 9.33, 4.565], [1.206, 1.246, 7.967], [3.661, 9.235, 1.79], [4.442, 4.056, 1.428], [5.959, 6.793, 8.13], [6.845, 1.984, 7.861], [9.459, 4.72, 4.237], [8.27, 7.164, 6.346], [4.203, 10.314, 4.327], [8.753, 1.891, 2.605], [2.869, 7.671, 4.182], [0.523, 3.09, 3.861], [2.229, 9.308, 9.291], [7.907, 2.677, 5.333], [2.257, 4.919, 8.327], [7.873, 9.696, 6.982], [3.791, 1.155, 8.072], [7.835, 8.425, 9.416], [7.103, 6.193, 0.768], [10.167, 9.495, 9.88], [0.126, 9.387, 7.16], [9.393, 4.62, 1.568], [5.08, 9.396, 6.81], [7.6, 10.68, 4.355], [5.735, 1.1, 5.858], [4.287, 3.772, 7.043], [6.752, 8.881, 1.365], [9.818, 7.411, 0.758], [9.416, 9.829, 1.996], [1.16, 8.756, 1.863], [3.418, 7.11, 6.676], [9.269, 4.517, 7.153], [7.574, 4.661, 9.547], [0.128, 4.8, 9.918], [5.244, 2.881, 4.183], [0.974, 0.367, 3.769], [0.886, 3.751, 6.572], [5.885, 0.76, 1.954], [6.641, 4.976, 6.251], [5.583, 9.945, 9.48], [9.294, 6.535, 8.74], [2.597, 2.769, 9.811], [4.64, 6.567, 2.417], [5.763, 2.518, 10.477], [3.044, 4.548, 4.202], [0.932, 6.437, 3.2], [8.41, 7.384, 3.52], [7.798, 0.449, 10.471], [1.284, 0.496, 0.581], [1.787, 4.051, 1.497], [4.295, 5.201, 9.844]], "Sn": [[6.039, 3.087, 6.236], [7.681, 5.742, 7.792], [2.421, 2.613, 4.027], [6.371, 8.743, 8.144], [8.5, 9.354, 0.294], [7.381, 1.761, 1.056], [2.262, 0.557, 9.61], [0.23, 5.423, 7.927], [5.933, 4.611, 0.073], [9.59, 0.315, 3.537], [0.878, 0.169, 6.143], [2.178, 10.57, 2.19], [1.775, 8.2, 7.419], [5.517, 1.132, 9.11], [6.649, 7.222, 2.478], [2.234, 4.771, 10.409], [4.84, 4.648, 3.235], [5.72, 0.758, 3.894], [8.037, 8.745, 5.114], [2.769, 7.43, 2.226], [4.295, 8.454, 5.266], [0.835, 8.298, 10.571], [9.073, 5.706, 10.667], [0.267, 4.675, 2.619], [2.515, 2.912, 7.644], [9.869, 3.304, 5.631]]}}, "structure_relaxed_by_dft": {"cubic_cell_side_angstrom": 10.742, "positions_angstrom": {"Mg": [[4.21, 5.677, 7.876], [1.961, 6.124, 5.026], [10.19, 8.044, 2.808], [8.128, 3.836, 3.025], [7.769, 0.855, 6.339], [5.154, 9.91, 0.726], [3.99, 0.284, 6.307], [3.872, 2.31, 0.798], [9.384, 8.624, 8.162], [7.968, 5.86, 4.899]], "O": [[3.226, 1.562, 2.569], [7.003, 3.596, 1.52], [3.974, 0.591, 10.679], [9.937, 1.197, 5.625], [6.685, 5.317, 3.501], [2.159, 6.72, 0.451], [2.508, 9.678, 6.206], [0.725, 6.654, 6.401], [0.979, 7.141, 8.913], [6.102, 8.055, 4.414], [2.531, 1.67, 5.743], [9.905, 9.327, 4.563], [1.201, 1.242, 7.951], [3.665, 9.202, 1.788], [4.426, 4.053, 1.42], [5.946, 6.77, 8.135], [6.838, 1.992, 7.844], [9.439, 4.717, 4.234], [8.239, 7.163, 6.35], [4.189, 10.303, 4.308], [8.749, 1.897, 2.596], [2.861, 7.653, 4.18], [0.518, 3.077, 3.857], [2.233, 9.295, 9.281], [7.891, 2.671, 5.308], [2.251, 4.904, 8.315], [7.865, 9.691, 6.973], [3.788, 1.156, 8.058], [7.824, 8.407, 9.405], [7.087, 6.19, 0.77], [10.152, 9.485, 9.864], [0.127, 9.372, 7.151], [9.366, 4.608, 1.565], [5.078, 9.385, 6.795], [7.592, 10.665, 4.336], [5.725, 1.094, 5.844], [4.28, 3.767, 7.029], [6.744, 8.879, 1.367], [9.813, 7.397, 0.765], [9.405, 9.817, 1.995], [1.161, 8.741, 1.877], [3.414, 7.101, 6.667], [9.259, 4.499, 7.153], [7.568, 4.64, 9.541], [0.122, 4.78, 9.911], [5.229, 2.874, 4.166], [0.985, 0.367, 3.771], [0.888, 3.747, 6.552], [5.881, 0.773, 1.931], [6.637, 4.964, 6.239], [5.587, 9.928, 9.461], [9.282, 6.526, 8.729], [2.597, 2.759, 9.807], [4.631, 6.555, 2.416], [5.743, 2.525, 10.445], [3.045, 4.548, 4.212], [0.925, 6.426, 3.205], [8.401, 7.38, 3.518], [7.795, 0.462, 10.441], [1.268, 0.467, 0.591], [1.777, 4.055, 1.513], [4.279, 5.207, 9.832]], "Sn": [[6.024, 3.079, 6.217], [7.668, 5.724, 7.786], [2.422, 2.616, 4.014], [6.365, 8.72, 8.126], [8.486, 9.352, 0.291], [7.386, 1.772, 1.04], [2.249, 0.561, 9.605], [0.23, 5.412, 7.925], [5.92, 4.614, 0.064], [9.587, 0.324, 3.527], [0.878, 0.164, 6.126], [2.194, 10.548, 2.196], [1.775, 8.187, 7.414], [5.516, 1.128, 9.086], [6.634, 7.22, 2.478], [2.233, 4.756, 10.406], [4.832, 4.643, 3.225], [5.715, 0.758, 3.875], [8.031, 8.746, 5.105], [2.757, 7.405, 2.226], [4.284, 8.449, 5.25], [0.836, 8.294, 10.564], [9.062, 5.7, 10.654], [0.251, 4.668, 2.623], [2.513, 2.902, 7.626], [9.852, 3.3, 5.622]]}}, "run_times": ["r²SCAN response to a field in our DFT code, 4 runs (98 atoms): 24 to 28 s each on one H100."]}